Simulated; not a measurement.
{"material": "amorphous ZnSnO₃", "defect": "interstitial H", "method": "These results are calculated by density functional theory, in the hybrid HSE06 unless a key names another functional. The film is modelled by 6 periodic cells, with no surface, which were chosen from 8 for a low energy and a wide gap. First the learned potential PET-MAD-S 1.6 quenched them from the melt at about 60 K/ps, with springs to keep hot anions from pairing. r²SCAN then aged each by keeping whichever of over 100 local disturbances lowered it, and r²SCAN+rVV10 relaxed it to zero stress. Plain r²SCAN then relaxed its atoms once more. Each site is a random hollow of a cell. The film only relaxes about the defect, and isn't melted or annealed with it, so an impurity that was there during growth may be bonded otherwise. The search can move the defect by a bond or more, and to another place at each charge. Our plane-wave PAW DFT code relaxed each charge at fixed volume and spin, first in r²SCAN (500 eV) from distorted starts and from the neighbouring charges' structures, and then in HSE06 (450 eV) from the best of those, at the k-point (¼, ¼, ¼), with Γ too for the band edges. Spin–orbit coupling and zero-point motion are left out. Charged cells have Kumagai and Oba's correction, and vertical levels that of Gake et al., both in our own code, with the film's dielectric constants from perturbation theory in r²SCAN, at Γ in one to three of its cells.", "known_error": "In our tests, mostly on vacancies, H and main-group guests in oxides and nitrides, a site's thermodynamic level in HSE06 moved by 0.05 eV in VASP at the same structures (root mean square), by 0.2 in a cell four times as large, and by 0.2 with 60% more starts, which moved a mean of six sites by 0.1. Most hardly moved, and a few by 1 eV or more. Those starts moved HSE06's vertical levels by 0.4 eV, and formation energies in both HSE06 and r²SCAN by 0.2, apart from two sites in Si₃N₄. Where we compared them, HSE06's gaps of such cells lay from about 1.5 eV under measured ones (SiO₂ and AlN) to about 1 over (Nb₂O₅), so whether a level near an edge is in a real film's gap isn't settled.", "check_against_measurements": "In HSE06, eleven vertical levels in amorphous oxides were 0.9 eV from measured absorption, photoemission and detrapping energies (root mean square), which misses our bar of 0.6, though an absorption also has the attraction that these leave out. The error in a change was 1.2 eV, against 2.1 for predicting none. HSE06's thermodynamic levels in two silicate glasses failed against redox potentials in melts: under 80% of pairs were in order, and changes were worse than predicting none. A melt compensates each charge and these cells don't, and the errors follow the defect's charge, by about 1 eV for each unit.", "definitions": "A level is the Fermi level at which two relaxed charges are equal in energy, whatever barrier lies between them. A vertical level keeps the atoms of its first charge, and has no attraction between electron and hole. Each method's edges are its own highest filled and lowest empty levels of the same cell with nothing added. They can be tail states, and they and the film's own traps can lie on the miscoordinated atoms that a fast quench leaves. U is the level at which a charge gains an electron less that at which it loses one. It is given only at sites where every carrier is on or beside the defect, so its mean needn't be the difference of the mean levels. A carrier counts as spread if under about half of it lies in a sphere of 15 atoms' volume. So small a cell can't hold a shallow, hydrogen-like state. A state with no unpaired electron is spin-restricted. Each method has its own state of each charge, which is the lowest that it found, except that one with a spread carrier has to be 0.7 eV lower to count, and one with a carrier trapped elsewhere 0.5 eV. Charges that weren't tried can be lower, as the film itself can trap further carriers. A bond is any contact within 0.45 Å of the covalent radii's sum that no third atom bridges at over 80°. Formation energies have the Fermi level at the method's own valence edge, and exchange atoms with H₂ molecules. They leave out what the glass itself gained, where undoing the defect shows a gain. An atom's spin or share is that in its Voronoi cell.", "charges_tried": ["+1", "0", "−1"], "site": "6 of 6", "place_angstrom": [9.97, 1.37, 6.88], "the_host_cells_atoms_by_number_of_bonds_in_r2scan": {"O": {"3": 43, "4": 20}, "Sn": {"5": 6, "6": 15}, "Zn": {"4": 16, "5": 5}}, "structure_before_relaxing_made_from_the_r2scan_host": {"lattice_angstrom": [[10.931, -0.06, -0.038], [-0.057, 10.764, -0.009], [-0.039, -0.009, 11.216]], "positions_angstrom": {"O1": [8.85, 0.82, 0.41], "O2": [0.03, 9.98, 2.48], "O3": [3.78, 0.92, 6.0], "O4": [9.13, 6.54, 5.35], "O5": [6.94, 2.47, 2.72], "O6": [0.09, 7.4, 3.5], "O7": [7.5, 9.18, 10.05], "O8": [3.66, 3.14, 4.32], "O9": [6.67, 7.82, 4.94], "O10": [1.49, 5.23, 7.82], "O11": [2.49, 6.38, 4.69], "O12": [9.9, 8.09, 0.79], "O13": [5.19, 1.1, 9.05], "O14": [1.04, 8.43, 9.97], "O15": [1.39, 2.72, 6.97], "O16": [0.16, 9.62, 6.33], "O17": [8.4, 1.33, 8.66], "O18": [10.15, 7.43, 7.9], "O19": [6.67, 2.05, 6.4], "O20": [10.23, 5.59, 9.91], "O21": [7.55, 6.45, 10.49], "O22": [5.57, 5.61, 3.37], "O23": [9.93, 2.51, 2.31], "O24": [7.69, 4.59, 1.11], "O25": [5.06, 8.12, 0.39], "O26": [9.46, 3.15, 10.82], "O27": [7.79, 9.44, 2.19], "O28": [5.07, 5.14, 11.92], "O29": [5.25, 8.93, 8.5], "O30": [4.6, 8.67, 2.99], "O31": [5.09, 5.97, 9.47], "O32": [0.3, 4.28, 4.61], "O33": [3.5, 3.14, 10.13], "O34": [3.05, 5.8, 2.16], "O35": [7.09, 6.81, 7.83], "O36": [1.99, 7.91, 7.73], "O37": [4.65, 6.7, 6.61], "O38": [9.16, 1.73, 5.3], "O39": [0.8, 2.66, 9.71], "O40": [2.32, 9.14, 4.65], "O41": [3.38, 0.27, -0.01], "O42": [0.52, 0.4, 0.07], "O43": [6.07, 10.71, 4.37], "O44": [2.33, 0.14, 8.51], "O45": [4.39, 9.18, 6.18], "O46": [8.46, 4.35, 4.12], "O47": [1.25, 1.35, 3.98], "O48": [6.56, 2.66, 10.96], "O49": [4.16, 3.8, 7.36], "O50": [7.84, 9.45, 6.82], "O51": [10.45, 5.29, 1.55], "O52": [6.58, 4.74, 5.91], "O53": [3.79, 0.43, 2.8], "O54": [4.28, 2.77, 1.44], "O55": [10.21, 10.38, 8.95], "O56": [8.44, 6.71, 2.8], "O57": [9.21, 9.49, 4.53], "O58": [6.89, 4.1, 8.69], "O59": [9.34, 4.28, 7.21], "O60": [1.84, 5.34, 10.55], "O61": [5.78, 0.16, 0.94], "O62": [2.3, 8.64, 1.45], "O63": [1.64, 3.3, 1.23], "Sn64": [4.01, 10.29, 4.56], "Sn65": [5.57, 5.25, 7.63], "Sn66": [2.43, 3.54, 8.43], "Sn67": [6.09, 7.77, 9.91], "Sn68": [9.93, 1.39, 9.9], "Sn69": [8.26, 2.65, 1.21], "Sn70": [8.15, 3.34, 5.93], "Sn71": [9.49, 8.31, 6.16], "Sn72": [0.61, 9.2, 0.56], "Sn73": [0.19, 4.24, 11.27], "Sn74": [0.83, 6.62, 9.08], "Sn75": [0.87, 9.58, 8.2], "Sn76": [7.26, 6.0, 4.41], "Sn77": [6.1, 8.25, 6.81], "Sn78": [6.52, 4.71, 10.6], "Sn79": [9.45, 8.53, 2.76], "Sn80": [2.96, 7.67, 6.04], "Sn81": [4.05, 9.67, 1.27], "Sn82": [3.22, 4.43, 0.62], "Sn83": [4.84, 1.62, 10.95], "Sn84": [10.13, 5.52, 3.56], "Zn85": [8.95, 6.29, 0.67], "Zn86": [6.49, 8.99, 3.42], "Zn87": [2.28, 2.12, 5.45], "Zn88": [10.54, 2.41, 4.13], "Zn89": [4.13, 10.63, 7.94], "Zn90": [0.66, 10.25, 4.46], "Zn91": [6.7, 2.13, 8.45], "Zn92": [7.51, 10.12, 0.45], "Zn93": [8.22, 10.15, 8.62], "Zn94": [5.88, 4.02, 2.28], "Zn95": [1.99, 7.36, 3.0], "Zn96": [-0.34, 0.94, 1.79], "Zn97": [8.82, 5.83, 8.37], "Zn98": [3.6, 5.01, 3.98], "Zn99": [4.89, 2.59, 5.84], "Zn100": [4.8, 6.81, 1.9], "Zn101": [5.79, 1.03, 2.75], "Zn102": [7.88, 0.27, 5.33], "Zn103": [1.96, 1.11, 10.2], "Zn104": [0.22, 4.29, 6.56], "Zn105": [2.72, 2.17, 2.69], "H106": [9.97, 1.37, 6.88]}}, "gap_in_hse06_ev": 2.66, "gap_in_r2scan_ev": 1.42, "levels": [{"charges": "+1/0", "above_valence_edge_in_hse06_ev": null, "below_conduction_edge_in_hse06_ev": null, "notes_on_hse06": ["Here there is no value, as a carrier is spread over the cell at charge 0."]}, {"charges": "0/−1", "above_valence_edge_in_hse06_ev": null, "below_conduction_edge_in_hse06_ev": null, "notes_on_hse06": ["Here there is no value, as a carrier is spread over the cell at charge 0 and −1."]}], "gained_by_the_glass_itself_in_hse06_ev": 0.02, "states_in_hse06": [{"charge": "+1", "unpaired_electrons": 0, "carriers": "on or beside the defect", "lowest_of_the_charges_tried_at_fermi_levels": "throughout the gap", "formation_energy_in_hse06_ev": -3.35, "formation_energy_in_r2scan_ev": -2.46, "correction_included_in_hse06_ev": 0.14, "bonds_of_the_added_H": "O at 0.99 Å", "unpaired_electrons_tried_in_either_method": [0], "starts": {"HSE06": 1, "r²SCAN": 28}, "largest_force_ev_per_angstrom": 0.031, "relaxed_positions_of_atoms_that_moved_over_0.15_angstrom": {"O1": [8.55, 0.83, -0.12], "O3": [3.59, 0.96, 5.79], "O4": [9.32, 6.49, 5.34], "O5": [6.88, 2.27, 2.55], "O7": [7.41, 9.26, 9.91], "O9": [6.8, 7.62, 5.05], "O12": [9.76, 8.54, 0.69], "O13": [5.26, 0.9, 9.16], "O16": [0.32, 9.61, 6.16], "O17": [8.46, 1.62, 8.52], "O18": [10.22, 7.84, 7.95], "O19": [6.22, 1.92, 6.89], "O20": [10.23, 5.77, 9.85], "O21": [7.47, 6.43, 10.64], "O22": [5.63, 5.46, 3.43], "O23": [9.69, 2.17, 2.34], "O24": [7.59, 4.45, 1.07], "O25": [4.97, 8.01, 0.26], "O27": [7.76, 9.74, 2.28], "O29": [5.2, 8.77, 8.52], "O30": [4.77, 8.44, 2.84], "O32": [0.15, 4.17, 4.55], "O33": [3.35, 3.03, 10.12], "O38": [8.68, 1.88, 5.59], "O39": [0.75, 2.71, 9.54], "O40": [2.54, 9.07, 4.55], "O42": [0.47, 0.61, 0.09], "O43": [6.21, 10.44, 4.47], "O46": [8.54, 4.53, 3.71], "O47": [1.51, 1.34, 3.65], "O50": [7.97, 9.32, 6.9], "O51": [10.32, 5.47, 1.54], "O52": [6.73, 4.53, 6.06], "O53": [4.14, 0.24, 2.79], "O55": [10.26, 10.49, 8.85], "O56": [8.26, 7.08, 2.81], "O58": [7.05, 4.2, 8.69], "O59": [9.39, 4.3, 7.35], "O61": [5.81, 0.04, 0.73], "O63": [1.38, 3.37, 1.11], "Sn64": [4.19, 10.3, 4.62], "Sn68": [10.01, 1.49, 9.79], "Sn69": [8.21, 2.51, 1.08], "Sn70": [7.96, 2.98, 7.11], "Sn71": [9.61, 8.31, 6.02], "Sn72": [0.65, 9.43, 0.59], "Sn73": [0.06, 4.48, 11.24], "Sn76": [7.3, 5.78, 4.54], "Sn79": [9.5, 8.74, 2.73], "Sn84": [10.25, 5.63, 3.58], "Zn85": [8.55, 6.22, 1.06], "Zn86": [6.62, 8.61, 3.39], "Zn87": [2.07, 2.25, 5.25], "Zn88": [9.47, 2.8, 4.13], "Zn89": [4.09, 10.35, 8.27], "Zn90": [0.96, 10.28, 4.31], "Zn91": [7.11, 0.62, 9.57], "Zn92": [8.04, 9.76, 0.42], "Zn93": [8.88, 9.1, 8.75], "Zn96": [0.47, 1.56, 1.98], "Zn97": [8.7, 5.67, 8.56], "Zn99": [4.67, 2.61, 5.92], "Zn101": [6.4, 0.47, 2.63], "Zn102": [7.95, 0.13, 5.41], "Zn105": [3.24, 1.97, 2.9], "H106": [5.82, 1.67, 7.76]}}, {"charge": "0", "unpaired_electrons": 1, "carriers": "some spread over the cell", "bonds_of_the_added_H": "O at 0.99 Å", "atoms_with_most_spin": [{"atom": "Sn74", "spin": 0.05, "from_the_added_atom_angstrom": 7.2, "bonds": "O at 2.00, O at 2.01, O at 2.05, O at 2.14, O at 2.19, O at 2.33 Å"}], "unpaired_electrons_tried_in_either_method": [1], "starts": {"HSE06": 2, "r²SCAN": 32}, "largest_force_ev_per_angstrom": 0.025, "relaxed_positions_of_atoms_that_moved_over_0.15_angstrom": {"O1": [8.54, 0.82, -0.12], "O3": [3.58, 0.96, 5.78], "O4": [9.32, 6.48, 5.33], "O5": [6.88, 2.27, 2.56], "O7": [7.41, 9.25, 9.91], "O9": [6.8, 7.62, 5.05], "O12": [9.76, 8.53, 0.7], "O13": [5.27, 0.9, 9.15], "O16": [0.32, 9.61, 6.16], "O17": [8.45, 1.63, 8.52], "O18": [10.19, 7.81, 7.95], "O19": [6.22, 1.91, 6.88], "O20": [10.23, 5.75, 9.85], "O21": [7.47, 6.43, 10.63], "O22": [5.63, 5.46, 3.43], "O23": [9.68, 2.16, 2.34], "O24": [7.59, 4.45, 1.08], "O25": [4.98, 8.0, 0.27], "O27": [7.76, 9.75, 2.27], "O29": [5.19, 8.76, 8.52], "O30": [4.77, 8.44, 2.86], "O32": [0.16, 4.15, 4.55], "O33": [3.35, 3.01, 10.12], "O38": [8.68, 1.88, 5.59], "O39": [0.74, 2.75, 9.56], "O40": [2.53, 9.07, 4.54], "O42": [0.46, 0.63, 0.1], "O43": [6.21, 10.45, 4.47], "O46": [8.56, 4.52, 3.7], "O47": [1.51, 1.34, 3.65], "O50": [7.96, 9.33, 6.9], "O51": [10.33, 5.45, 1.53], "O52": [6.73, 4.53, 6.05], "O53": [4.14, 0.25, 2.79], "O55": [10.26, 10.49, 8.84], "O56": [8.24, 7.08, 2.81], "O58": [7.04, 4.2, 8.68], "O59": [9.39, 4.3, 7.35], "O61": [5.8, 0.04, 0.73], "O63": [1.38, 3.36, 1.12], "Sn64": [4.19, 10.29, 4.61], "Sn68": [10.0, 1.49, 9.79], "Sn69": [8.2, 2.51, 1.08], "Sn70": [7.95, 2.98, 7.11], "Sn71": [9.61, 8.31, 6.03], "Sn72": [0.65, 9.44, 0.59], "Sn73": [0.06, 4.45, 11.22], "Sn76": [7.31, 5.78, 4.53], "Sn79": [9.5, 8.74, 2.74], "Sn84": [10.27, 5.61, 3.58], "Zn85": [8.56, 6.21, 1.06], "Zn86": [6.62, 8.61, 3.39], "Zn87": [2.06, 2.26, 5.25], "Zn88": [9.47, 2.79, 4.13], "Zn89": [4.09, 10.35, 8.25], "Zn90": [0.95, 10.28, 4.31], "Zn91": [7.12, 0.6, 9.56], "Zn92": [8.05, 9.75, 0.42], "Zn93": [8.88, 9.1, 8.75], "Zn96": [0.48, 1.58, 1.98], "Zn97": [8.71, 5.69, 8.55], "Zn99": [4.67, 2.6, 5.92], "Zn101": [6.4, 0.47, 2.63], "Zn102": [7.94, 0.12, 5.43], "Zn105": [3.24, 1.97, 2.91], "H106": [5.83, 1.66, 7.76]}}, {"charge": "−1", "unpaired_electrons": 0, "carriers": "some spread over the cell", "bonds_of_the_added_H": "O at 0.99 Å", "unpaired_electrons_tried_in_either_method": [0], "starts": {"HSE06": 1, "r²SCAN": 24}, "largest_force_ev_per_angstrom": 0.038, "relaxed_positions_of_atoms_that_moved_over_0.15_angstrom": {"O1": [8.53, 0.81, -0.12], "O3": [3.57, 0.96, 5.78], "O4": [9.3, 6.48, 5.29], "O5": [6.88, 2.28, 2.57], "O7": [7.39, 9.25, 9.91], "O9": [6.8, 7.62, 5.05], "O12": [9.74, 8.52, 0.71], "O13": [5.29, 0.9, 9.14], "O14": [0.98, 8.61, 9.97], "O16": [0.29, 9.58, 6.2], "O17": [8.45, 1.64, 8.52], "O18": [10.02, 7.65, 7.95], "O19": [6.23, 1.89, 6.85], "O20": [10.25, 5.74, 9.87], "O21": [7.47, 6.44, 10.62], "O22": [5.63, 5.46, 3.42], "O23": [9.68, 2.15, 2.35], "O24": [7.6, 4.46, 1.07], "O25": [4.97, 8.0, 0.28], "O27": [7.76, 9.75, 2.29], "O29": [5.16, 8.76, 8.53], "O30": [4.76, 8.45, 2.86], "O32": [0.17, 4.13, 4.56], "O33": [3.36, 2.99, 10.13], "O38": [8.68, 1.89, 5.61], "O39": [0.73, 2.77, 9.57], "O40": [2.51, 9.08, 4.54], "O42": [0.45, 0.65, 0.1], "O43": [6.2, 10.46, 4.47], "O46": [8.57, 4.51, 3.69], "O47": [1.5, 1.33, 3.66], "O50": [7.92, 9.36, 6.91], "O51": [10.35, 5.43, 1.53], "O52": [6.73, 4.53, 6.03], "O53": [4.13, 0.25, 2.79], "O55": [10.25, 10.48, 8.83], "O56": [8.21, 7.08, 2.79], "O59": [9.38, 4.34, 7.35], "O61": [5.81, 0.03, 0.74], "O63": [1.4, 3.34, 1.13], "Sn64": [4.17, 10.3, 4.61], "Sn68": [10.0, 1.49, 9.79], "Sn69": [8.21, 2.5, 1.09], "Sn70": [7.94, 3.01, 7.12], "Sn72": [0.63, 9.45, 0.59], "Sn73": [0.08, 4.43, 11.22], "Sn74": [0.95, 6.71, 9.15], "Sn75": [0.95, 9.69, 8.12], "Sn76": [7.33, 5.79, 4.51], "Sn79": [9.48, 8.73, 2.75], "Sn84": [10.28, 5.59, 3.58], "Zn85": [8.59, 6.22, 1.04], "Zn86": [6.61, 8.62, 3.4], "Zn87": [2.05, 2.27, 5.25], "Zn88": [9.46, 2.78, 4.14], "Zn89": [4.1, 10.37, 8.23], "Zn90": [0.92, 10.28, 4.32], "Zn91": [7.13, 0.59, 9.55], "Zn92": [8.03, 9.75, 0.43], "Zn93": [8.88, 9.08, 8.76], "Zn96": [0.48, 1.58, 1.98], "Zn99": [4.67, 2.6, 5.91], "Zn101": [6.4, 0.47, 2.63], "Zn102": [7.92, 0.13, 5.46], "Zn103": [1.97, 1.27, 10.22], "Zn105": [3.22, 1.98, 2.9], "H106": [5.84, 1.65, 7.73]}}]}